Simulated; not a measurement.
{"formula": "Ho3Ir2Ge3", "space_group": "Cmcm", "property": "Mössbauer parameters", "of": {"nucleus": "193Ir"}, "method": {"name": "r²SCAN", "program": "our DFT code", "known_error": "These runs use's own PAW data, which differ from the ground state's."}, "notes": ["Spin–orbit coupling is left out, which can move the gradients at and beside Ir. In our tests it moved some heavy elements' by next to nothing, and Bi's in Bi₂Se₃ by over half.", "The remaining notes are on the crystal's structure and ground state.", "Ho is calculated as trivalent, with its 4f electrons held in the core, so their moment and levels are left out. Its PAW file is pslibrary's, regenerated with an added f projector that was set by agreement with VASP.", "The ground state's values with spin–orbit coupling are our DFT code's without it, plus the changes that VASP finds in r²SCAN, since our DFT code can't add it with our PAW files that hold 4f electrons in the core."], "values": {"sites": {"Ir": {"isomer_shift_mm_per_s": 0.53, "quadrupole_splitting_mm_per_s": 4.17, "Vzz_1e21_V_per_m2": 27.0, "asymmetry": 0.06, "Vzz_axis": "towards a neighbouring Ge"}}}, "structure": {"cell": {"a": 4.28, "b": 10.382, "c": 14.205}, "sites": [["Ho", "4c", 0, 0.142, 0.25], ["Ho", "8f", 0, 0.4148, 0.11], ["Ir", "8f", 0, 0.3003, 0.6023], ["Ge", "4c", 0, 0.8433, 0.25], ["Ge", "8f", 0, 0.1236, 0.0353]], "relaxed_in": "r²SCAN", "starting_structure": "a calculated one from the Materials Project"}, "ground_state": {"method": "r²SCAN", "program": "our DFT code", "energy_above_hull_meV_per_atom": 3, "magnetic_order_without_4f_moments": "none"}, "notes_on_the_results": {"notes": ["The parameters are for atoms at rest. Velocities are for the γ ray of 73 keV. The splitting has the sign of eQVzz, for the ground level's tabulated quadrupole moment Q of +751 mb (Stone, IAEA, INDC(NDS)-0833, 2021).", "By Löwdin's projections in our DFT code, Ir's d orbitals hold 8.09 electrons, and dxy + dx²−y² − (dxz + dyz)/2 − dz² is −0.03, with z along the axis of Vzz. These counts move charge from anions to cations, so they compare only between sites with like neighbours, and to about 0.03 electron. A positive imbalance makes Vzz more positive, but uneven p orbitals, which aren't counted, often outweigh it.", "The isomer shift is against Ir metal, from the density at the nucleus by a straight line that is fitted to the measured shifts of 7 sites. So few sites make the known error itself unsure, and five of them are complex ions, which we calculated in salts of our own choice. Any hyperfine field from the 4f moments of Ho is left out."]}, "run_times": {"this_property": ["Our DFT code, r²SCAN single point with electric field gradients (16 atoms, 648 k-points): 4.0 min on 4 vCPUs (Intel Xeon).", "Our DFT code, r²SCAN single point with electric field gradients on a coarser k-mesh as a check (16 atoms, 288 k-points): 45 s on 4 vCPUs (Intel Xeon).", "Our DFT code, r²SCAN single point (16 atoms, 288 k-points): 25 s on 16 vCPUs (AMD EPYC).", "Together these used 26 vCPU-minutes."]}}